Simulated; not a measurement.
{"title": "SiHCl₃(g) → SiHCl₂* + Cl*, at the two atoms of one dimer (bare Si and bare Si) on otherwise H-covered Si(001)-2×1, with one C atom just under the site", "sort": "dissociative adsorption", "process": "epitaxy on Si from the vapour, or its doping, pretreatment or contamination", "equation": "SiHCl₃(g) → SiHCl₂* + Cl*", "surface": "H-covered Si(001)-2×1, with one C atom just under the site: rows of dimers, eight to a cell. Each dangling bond bears H, except at the reacting site. The site is the two atoms of one dimer (Si and Si), which are bare. What it costs to uncover a site isn't counted. In the equation, * marks a group on the surface.", "molecules": ["trichlorosilane"], "series": [{"series": "dissociative adsorption, as a guest atom changes (reaction: SiHCl₃(g) → SiHCl₂* + Cl*; crystal: Si; face: (001)-2×1; cover of the other sites: H; at the two atoms of one dimer (bare Si and bare Si))", "what_changes": "a guest atom", "here": "with one C atom just under the site"}, {"series": "dissociative adsorption, as the reaction changes (crystal: Si; face: (001)-2×1; cover of the other sites: H; a guest atom: with one C atom just under the site; at the two atoms of one dimer (bare Si and bare Si))", "what_changes": "the reaction", "here": "SiHCl₃(g) → SiHCl₂* + Cl*"}], "method": {"slab": "The slab has 7 atomic layers, and was built at the bulk's r²SCAN+rVV10 lattice constants. Its lowest two layers are held, as is the underside's ending of H. The top's reconstruction and cover were chosen, and weren't tested against others. For this record DFT relaxed all but the 64 held atoms of the slab's 158 (Si₁₁₁CH₄₆), in a periodic cell of 15.37 by 15.37 Å at 90° (2.36 nm²) that is 27.5 Å high.", "dft": "Plane-wave PAW DFT in our DFT code, with a cutoff of 510 eV (around which the plane waves fade out), the single k-point (0.25, 0.25), Gaussian smearing of 0.02 eV and a dipole correction. Each gas is one molecule in a box, at the same cutoff. Structures were converged on r²SCAN+rVV10's own forces, to 0.03 eV/Å unless a doubt says otherwise, by our optimiser, in which a learned potential only chooses the next point. Each energy is then a single point with a search for lower electronic states, magnetic ones included. The values in HSE06-D3(BJ), rev-vdW-DF2 and RPBE are such single points on r²SCAN+rVV10's structures, and not those methods' own minima or saddles. RPBE has no dispersion term, so can put a state that dispersion binds, as it does a large adsorbed molecule, far too high.", "search": "Paths were searched with the potential PET-MAD (PET-MAD-S 1.6, learned from r²SCAN without spin), with D3(BJ) added. From 2 choices of reacting atoms it relaxed 112 poses with the bonds half made, tried to climb from 16 of them to saddles, and drove the bonds from 10 other starts, and found 9 paths, repeats included. 3 of the lowest paths were then tried in DFT. The record gives one that runs downhill from the gas if there is one, and otherwise the lowest, preferring those without side reactions. Each saddle has a negative curvature in DFT, and was followed down on both sides. A lower path, or another reaction altogether, may exist. Any barrier between the gas and the path's start wasn't searched for in DFT.", "clusters": "A value “on a cluster” is the slab's in HSE06-D3(BJ), plus the named method's less HSE06-D3(BJ)'s on CH15Cl3Si10, which is cut from each structure around the reacting atoms, with H on its 14 cut bonds. A gas is its own cluster. Those runs are our DFT code's, all-electron and scalar-relativistic, with the functionals in x2c-TZVPPall with added diffuse functions, and with no counterpoise correction. Whatever the cluster leaves out, such as most of a molecule's binding by dispersion, stays the hybrid's. As a test of the cut, the change from r²SCAN+rVV10 to HSE06-D3(BJ) in the barrier differs by 0.02 eV between cluster and slab, or 9% of that value.", "zero_point_terms": "They are harmonic, from the vibrations of 12 atoms at and around the reacting bonds, with all the others held. Each is for r²SCAN+rVV10's own states, and needn't suit a method whose value is between others.", "warnings": "The optimiser's points go through the program's interface for dynamics, which can warn of a trajectory's energy whenever the search jumps to an unrelated structure. A real change of electronic state at a given structure shows against its single point, and is then listed as a doubt."}, "known_errors": ["This sort of step missed our check against measurements. Against 3 measured activation energies of hydrides' and HCl's sticking on Si(001) and Ge(001), with zero-point terms added and the lowest of our mechanisms for each, r²SCAN+rVV10 was off by 0.33 eV on average (98% of their mean size), and too low in each. On the same structures the error was 0.26 eV (77%) in HSE06-D3(BJ), 0.21 eV (62%) in rev-vdW-DF2, 0.19 eV (57%) in RPBE. An apparent activation energy of sticking is only a rough measure of the saddle's energy from the gas.", "In 94 random steps of this kind, a second search with two to four times the tries found a path more than 0.1 eV lower, or one with no barrier, in 6, where barriers averaged 1.0 eV. Six slower ones hadn't ended, and neither search can find a mechanism that wasn't among its routes.", "On our structures, mostly of non-metals, VASP's single points repeated 133 of r²SCAN+rVV10's barriers to 0.008 eV on average (1% of their mean size), and 159 reaction energies to 0.012 eV (1%). A finer k-mesh moved such values by under 0.01 eV on average (under 1%), and by 0.17 eV at most.", "Energies are electronic ones, extrapolated to no smearing, with no zero-point, thermal or entropy terms and no spin–orbit coupling. They hold for this slab and coverage, and the slab's size wasn't varied for this case."], "reacting_bonds": {"site_and_mechanism": "SiHCl₂ goes to a surface Si atom and Cl to the other", "bonds_to_form": ["Si159–Si12", "Cl160–Si11"], "bonds_to_break": ["Si159–Cl160"]}, "outcome": "One saddle was found on the path.", "values": [{"quantity": "barrier", "definition": "The energy of the saddle less that of the path's start.", "eV": {"r²SCAN+rVV10": 0.16, "HSE06-D3(BJ)": 0.09, "rev-vdW-DF2": 0.18, "RPBE": 0.26, "ωB97M-V on a cluster": 0.18}, "agreement": "The slab's 3 methods with dispersion span 0.09 eV, or 56% of r²SCAN+rVV10's value.", "zero_point_term_to_add_eV": {"r²SCAN+rVV10": -0.01}}, {"quantity": "saddle's energy from the gas", "definition": "The energy of the saddle less that of the reactants apart. It's negative where the saddle lies below the gas's level.", "eV": {"r²SCAN+rVV10": -0.24, "HSE06-D3(BJ)": -0.5, "rev-vdW-DF2": -0.24, "RPBE": 0.46, "ωB97M-V on a cluster": -0.38}, "agreement": "The slab's 3 methods with dispersion agree on the sign, and span 0.26 eV, or 108% of r²SCAN+rVV10's value. RPBE, without dispersion, has the opposite sign to r²SCAN+rVV10.", "zero_point_term_to_add_eV": {"r²SCAN+rVV10": 0.0}}, {"quantity": "reverse barrier", "definition": "The energy of the saddle less that of the path's end.", "eV": {"r²SCAN+rVV10": 2.37, "HSE06-D3(BJ)": 2.37, "rev-vdW-DF2": 2.2, "RPBE": 2.07, "ωB97M-V on a cluster": 2.37}, "agreement": "The slab's 3 methods with dispersion span 0.17 eV, or 7% of r²SCAN+rVV10's value.", "zero_point_term_to_add_eV": {"r²SCAN+rVV10": -0.03}}, {"quantity": "largest rise", "definition": "Each method's own largest rise from one state to a later one, between the reactants and the products, among the states that it calculated. In r²SCAN+rVV10 it's from the path's start to the saddle.", "eV": {"r²SCAN+rVV10": 0.16, "HSE06-D3(BJ)": 0.09, "rev-vdW-DF2": 0.18, "RPBE": 0.46, "ωB97M-V on a cluster": 0.18}, "agreement": "The slab's 3 methods with dispersion span 0.09 eV, or 56% of r²SCAN+rVV10's value.", "zero_point_term_to_add_eV": {"r²SCAN+rVV10": -0.01}}, {"quantity": "adsorption energy", "definition": "The energy of the path's start less that of the reactants apart. It's negative where the gas binds, before it reacts. Only places near the reacting sites were searched.", "eV": {"r²SCAN+rVV10": -0.4, "HSE06-D3(BJ)": -0.59, "rev-vdW-DF2": -0.42, "RPBE": 0.21, "ωB97M-V on a cluster": -0.56}, "agreement": "The slab's 3 methods with dispersion agree on the sign, and span 0.19 eV, or 47% of r²SCAN+rVV10's value. RPBE, without dispersion, has the opposite sign to r²SCAN+rVV10.", "zero_point_term_to_add_eV": {"r²SCAN+rVV10": 0.01}}, {"quantity": "reaction energy", "definition": "The energy of the path's end less that of the reactants apart. It's negative where the step releases energy. The product is the minimum in which this path ends, and may not be the lowest.", "eV": {"r²SCAN+rVV10": -2.61, "HSE06-D3(BJ)": -2.86, "rev-vdW-DF2": -2.44, "RPBE": -1.61, "ωB97M-V on a cluster": -2.75}, "agreement": "The slab's 3 methods with dispersion agree on the sign, and span 0.42 eV, or 16% of r²SCAN+rVV10's value. RPBE, without dispersion, has the same sign as r²SCAN+rVV10.", "zero_point_term_to_add_eV": {"r²SCAN+rVV10": 0.03}}], "rate_constants": {"about": "log₁₀ of rates in s⁻¹ over one saddle at one site, by harmonic transition-state theory. Each takes its method's energies, and r²SCAN+rVV10's quantum vibrations of the atoms that the zero-point terms cover, with those under 50 cm⁻¹ raised to that. The spread is that of the methods with dispersion. It isn't the whole error, since tunnelling, other paths, anharmonic motion and the other atoms' entropy are left out. None is given where a barrier is too low for the theory, or from a molecule that the method binds by under 3kT. They haven't been checked against measurements, and aren't rates of growth or etching.", "tables": [{"of": "From the gas over the saddle. It's for a free site and an ideal gas at 1 Torr, and holds while adsorbed molecules mostly desorb again. None is given where they would mostly fill the site.", "rates": [{"celsius": 400, "log10_per_second": {"r²SCAN+rVV10": 2.3, "HSE06-D3(BJ)": 4.2, "rev-vdW-DF2": 2.3, "RPBE": -2.9, "ωB97M-V on a cluster": 3.3}, "spread_in_decades": 1.9}, {"celsius": 600, "log10_per_second": {"r²SCAN+rVV10": 2.1, "HSE06-D3(BJ)": 3.6, "rev-vdW-DF2": 2.1, "RPBE": -1.9, "ωB97M-V on a cluster": 2.9}, "spread_in_decades": 1.5}, {"celsius": 800, "log10_per_second": {"r²SCAN+rVV10": 2.0, "HSE06-D3(BJ)": 3.2, "rev-vdW-DF2": 2.0, "RPBE": -1.3, "ωB97M-V on a cluster": 2.7}, "spread_in_decades": 1.2}, {"celsius": 1000, "log10_per_second": {"r²SCAN+rVV10": 2.0, "HSE06-D3(BJ)": 3.0, "rev-vdW-DF2": 2.0, "RPBE": -0.8, "ωB97M-V on a cluster": 2.5}, "spread_in_decades": 1.0}]}, {"of": "From the path's start over the saddle. The molecule can desorb instead, so this doesn't rank gases by how readily they react.", "rates": [{"celsius": 400, "log10_per_second": {"r²SCAN+rVV10": 10.6, "HSE06-D3(BJ)": 11.2, "rev-vdW-DF2": 10.5, "RPBE": null, "ωB97M-V on a cluster": 10.5}, "spread_in_decades": 0.7}, {"celsius": 600, "log10_per_second": {"r²SCAN+rVV10": 10.9, "HSE06-D3(BJ)": 11.3, "rev-vdW-DF2": 10.8, "RPBE": null, "ωB97M-V on a cluster": 10.8}, "spread_in_decades": 0.5}, {"celsius": 800, "log10_per_second": {"r²SCAN+rVV10": 11.0, "HSE06-D3(BJ)": 11.4, "rev-vdW-DF2": 11.0, "RPBE": null, "ωB97M-V on a cluster": 11.0}, "spread_in_decades": 0.4}, {"celsius": 1000, "log10_per_second": {"r²SCAN+rVV10": 11.2, "HSE06-D3(BJ)": 11.5, "rev-vdW-DF2": 11.1, "RPBE": null, "ωB97M-V on a cluster": 11.1}, "spread_in_decades": 0.4}]}, {"of": "Backwards from the path's end over the saddle.", "rates": [{"celsius": 400, "log10_per_second": {"r²SCAN+rVV10": -5.0, "HSE06-D3(BJ)": -5.0, "rev-vdW-DF2": -3.7, "RPBE": -2.7, "ωB97M-V on a cluster": -5.0}, "spread_in_decades": 1.3}, {"celsius": 600, "log10_per_second": {"r²SCAN+rVV10": -0.9, "HSE06-D3(BJ)": -0.9, "rev-vdW-DF2": 0.0, "RPBE": 0.8, "ωB97M-V on a cluster": -0.9}, "spread_in_decades": 0.9}, {"celsius": 800, "log10_per_second": {"r²SCAN+rVV10": 1.6, "HSE06-D3(BJ)": 1.6, "rev-vdW-DF2": 2.4, "RPBE": 3.0, "ωB97M-V on a cluster": 1.6}, "spread_in_decades": 0.8}, {"celsius": 1000, "log10_per_second": {"r²SCAN+rVV10": 3.4, "HSE06-D3(BJ)": 3.4, "rev-vdW-DF2": 4.0, "RPBE": 4.6, "ωB97M-V on a cluster": 3.4}, "spread_in_decades": 0.6}]}]}, "states": {"about": "All of these are r²SCAN+rVV10's, unless a key names another method. An atom's number is its place in the cell, and a bonded neighbour is any atom within about 1.3 times the sum of the covalent radii, which at a saddle can be a mere contact. Energies count from the surface before the step, with any arriving gas far away. An imaginary wavenumber is from DFT's curvature along a direction that the optimiser's model gave, so its size is a lower limit. Stiff vibrations are the harmonic ones above 1300 cm⁻¹, of the atoms around the reacting bonds alone. Bader's charges are left out where their basins were doubtful, and on a slab with covalent bonds between like atoms, where their signs can mislead. Löwdin's are on another scale, and are too positive by the electrons that their orbitals miss, as their mean shows. A slab's gap and edges are those of the whole thin slab at its k-points, surface states and underside included, so they aren't the material's own. Those points omit Γ, so they can overstate even the slab's gap, and serve only to compare states. Where a molecule has no bound empty level, its LUMO is a state of its box. The dipole is the whole cell's, and is positive where its positive end is on top.", "in_order": [{"state": "the surface before the step", "is": "a minimum", "bonded_neighbours_Å": {"Si11": "C23 1.93, Si12 2.31, Si27 2.37", "Si12": "Si11 2.31, Si24 2.36, Si28 2.40"}, "loewdin_charges_e": {"Si11": 0.48, "Si12": -0.15, "mean of all atoms": 0.04}, "gap_eV": {"r²SCAN+rVV10": 1.13, "HSE06-D3(BJ)": 1.51}, "band_edges_from_the_vacuum_eV": {"r²SCAN+rVV10": {"highest_filled": -5.07, "lowest_empty": -3.95}, "HSE06-D3(BJ)": {"highest_filled": -5.25, "lowest_empty": -3.74}}, "dipole_e_Å": 0.13}, {"state": "the arriving gas", "is": "a molecule of SiHCl₃", "lengths_Å": {"Si159–Cl160": 2.03}, "stiff_vibrations_per_cm": [2303], "bonded_neighbours_Å": {"Si159": "H163 1.47, Cl162 2.03, Cl160 2.03, Cl161 2.03", "Cl160": "Si159 2.03"}, "loewdin_charges_e": {"Si159": 1.09, "Cl160": -0.22, "mean of all atoms": 0.07}, "homo_lumo_gap_eV": {"r²SCAN+rVV10": 7.45, "HSE06-D3(BJ)": 8.21}}, {"state": "the path's start", "is": "a minimum", "energy_eV": -0.4, "lengths_Å": {"Si159–Si12": 3.95, "Cl160–Si11": 3.01, "Si159–Cl160": 2.06}, "stiff_vibrations_per_cm": [2315], "bonded_neighbours_Å": {"Si11": "C23 1.93, Si12 2.34, Si27 2.37", "Si12": "Si11 2.34, Si24 2.36, Si28 2.40", "Si159": "H163 1.46, Cl161 2.02, Cl162 2.03, Cl160 2.06", "Cl160": "Si159 2.06"}, "loewdin_charges_e": {"Si11": 0.49, "Si12": -0.2, "Si159": 1.07, "Cl160": -0.18, "mean of all atoms": 0.04}, "gap_eV": {"r²SCAN+rVV10": 1.23, "HSE06-D3(BJ)": 1.62}, "dipole_e_Å": 0.25}, {"state": "the saddle", "is": "a saddle", "energy_eV": -0.24, "lengths_Å": {"Si159–Si12": 3.11, "Cl160–Si11": 2.42, "Si159–Cl160": 2.16}, "angles_deg": {"Cl160–Si159–Si12": 82, "Si159–Cl160–Si11": 103}, "imaginary_wavenumber_per_cm": 102, "stiff_vibrations_per_cm": [2316], "bonded_neighbours_Å": {"Si11": "C23 1.93, Si12 2.37, Si27 2.38, Cl160 2.42", "Si12": "Si24 2.36, Si11 2.37, Si28 2.40", "Si159": "H163 1.46, Cl161 2.03, Cl162 2.07, Cl160 2.16", "Cl160": "Si159 2.16, Si11 2.42"}, "loewdin_charges_e": {"Si11": 0.52, "Si12": -0.23, "Si159": 0.99, "Cl160": -0.08, "mean of all atoms": 0.04}, "gap_eV": {"r²SCAN+rVV10": 1.43, "HSE06-D3(BJ)": 1.84}, "dipole_e_Å": 0.15}, {"state": "the path's end", "is": "a minimum", "energy_eV": -2.61, "lengths_Å": {"Si159–Si12": 2.33, "Cl160–Si11": 2.08, "Si159–Cl160": 4.04}, "stiff_vibrations_per_cm": [2232], "bonded_neighbours_Å": {"Si11": "C23 1.95, Cl160 2.08, Si27 2.39, Si12 2.43", "Si12": "Si159 2.33, Si24 2.33, Si28 2.38, Si11 2.43", "Si159": "H163 1.48, Cl162 2.06, Cl161 2.06, Si12 2.33", "Cl160": "Si11 2.08"}, "loewdin_charges_e": {"Si11": 0.61, "Si12": -0.05, "Si159": 0.81, "Cl160": -0.24, "mean of all atoms": 0.04}, "gap_eV": {"r²SCAN+rVV10": 1.81, "HSE06-D3(BJ)": 2.27}, "dipole_e_Å": -0.02}]}, "structures": {"about": "Positions in Å of the reacting groups and the atoms that hold them, with the vacuum along +z. The slab is periodic in its plane, so two bonded atoms may be printed a cell apart. The minima and saddles are r²SCAN+rVV10's.", "the path's start": "Si11 8.58 7.41 14.23; Si12 10.74 7.59 15.12; C23 7.92 5.76 13.48; Si24 11.39 5.81 13.71; Si27 7.74 9.57 13.70; Si28 11.34 9.51 13.81; Si159 8.24 7.20 18.16; Cl160 6.82 7.26 16.67; Cl161 9.00 9.06 18.40; Cl162 7.30 6.62 19.86; H163 9.28 6.24 17.79", "the saddle": "Si11 8.47 7.40 14.35; Si12 10.71 7.60 15.10; C23 7.90 5.76 13.49; Si24 11.39 5.81 13.72; Si27 7.74 9.56 13.68; Si28 11.36 9.52 13.81; Si159 9.29 7.32 17.84; Cl160 7.54 7.24 16.58; Cl161 9.95 9.22 18.12; Cl162 8.28 6.91 19.60; H163 10.18 6.17 17.71", "the path's end": "Si11 8.22 7.36 14.56; Si12 10.62 7.61 14.88; C23 7.89 5.76 13.50; Si24 11.40 5.76 13.70; Si27 7.74 9.53 13.68; Si28 11.36 9.58 13.77; Si159 11.12 7.76 17.15; Cl160 7.20 7.18 16.36; Cl161 13.07 8.41 17.31; Cl162 9.90 9.16 18.03; H163 11.00 6.52 17.94"}, "run_times": ["relaxations with the learned potential PET-MAD and D3(BJ) (158 atoms): 66 s on 8 vCPUs (AMD EPYC).", "search for the step's paths with the learned potential PET-MAD and D3(BJ) (163 atoms): 2,294 s on 16 vCPUs (AMD EPYC).", "r²SCAN+rVV10 relaxation in our DFT code, with the learned potential PET-MAD choosing the steps, 4 runs (158 to 163 atoms): 56 to 144 s each on 16 vCPUs (AMD EPYC).", "r²SCAN+rVV10 single point in our DFT code, with a search for lower electronic states, 7 runs (158 to 163 atoms): 98 to 287 s each on 16 vCPUs (AMD EPYC, Intel Xeon).", "r²SCAN+rVV10 relaxation of a molecule in our DFT code, with the learned potential PET-MAD choosing the steps (5 atoms): 15 s on 8 vCPUs (AMD EPYC).", "r²SCAN+rVV10 single point of a molecule in our DFT code, with a search for lower electronic states (5 atoms): 18 s on 8 vCPUs (AMD EPYC).", "r²SCAN+rVV10 search for saddles and their ends in our DFT code, with the learned potential PET-MAD choosing the steps (163 atoms): 1,160 s on 16 vCPUs (AMD EPYC).", "rev-vdW-DF2 single point of a molecule in our DFT code, with a search for lower electronic states (5 atoms): 12 s on 8 vCPUs (AMD EPYC).", "RPBE single point of a molecule in our DFT code, with a search for lower electronic states (5 atoms): 7 s on 8 vCPUs (AMD EPYC).", "HSE06-D3(BJ) single point of a molecule in our DFT code, with a search for lower electronic states (5 atoms): 16 s on 8 vCPUs (AMD EPYC).", "rev-vdW-DF2 single point in our DFT code, with a search for lower electronic states (158 atoms): 83 s on 16 vCPUs (AMD EPYC).", "RPBE single point in our DFT code, with a search for lower electronic states (158 atoms): 53 s on 16 vCPUs (AMD EPYC).", "HSE06-D3(BJ) single point in our DFT code, with a search for lower electronic states (158 atoms): 27 s on one H200.", "rev-vdW-DF2 single points on 3 structures in our DFT code, with a search for lower electronic states (163 atoms): 275 s on 16 vCPUs (AMD EPYC).", "RPBE single points on 3 structures in our DFT code, with a search for lower electronic states (163 atoms): 168 s on 16 vCPUs (AMD EPYC).", "HSE06-D3(BJ) single points on 3 structures in our DFT code, with a search for lower electronic states (163 atoms): 60 s on one H200.", "r²SCAN+rVV10 force constants by finite differences in our DFT code, 4 runs (158 to 163 atoms): 424 to 1,288 s each on 16 vCPUs (AMD EPYC).", "r²SCAN+rVV10 force constants by finite differences in our DFT code (5 atoms): 65 s on 8 vCPUs (AMD EPYC).", "single points of a molecule or a capped cluster in HSE06-D3(BJ), ωB97M-V, r²SCAN+rVV10, in a triple-zeta basis, in our DFT code, 5 runs (5 to 29 atoms): 5 to 71 s each on 8 vCPUs (AMD EPYC)."]}